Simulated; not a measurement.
{"formula": "La3ScGe2", "space_group": "Immm", "property": "plasma frequency and Fermi velocity", "method": {"name": "r²SCAN", "program": "The DFT code and BoltzTraP2 26.3.1", "known_error": "In our tests on 28 metals, its plasma frequencies missed the measured ones by 13% in the median and were mostly too high, most of all in the magnets Fe and FeSn, at 1.7 and 2.6 times the measured."}, "notes": ["BoltzTraP2 interpolated the bands from 1384 irreducible k-points. The sums over the Fermi surface are at 300 K, without spin–orbit coupling. The plasma frequency is Drude's, unscreened. All electrons are taken to have one mean free path λ, which isn't calculated. Correlations that make electrons heavier are left out.", "These are the figures of the magnetic order that is given, and can change much with that order."], "caution": "The crystal's structure or ground state is in some doubt; see the notes after the results.", "values": {"plasma_frequency_eV": 2.23, "rms_fermi_velocity_1e5_m_per_s": 2.67, "resistivity_times_mean_free_path_1e-16_ohm_m2": 29.2, "lowest_plasma_frequency_eV": 1.71, "highest_plasma_frequency_eV": 2.76, "resistivity_times_mean_free_path_along_best_axis_1e-16_ohm_m2": 21.0, "resistivity_times_mean_free_path_along_worst_axis_1e-16_ohm_m2": 44.5, "spin_polarisation_of_current_percent": 27}, "structure": {"cell": {"a": 4.397, "b": 4.689, "c": 16.544}, "sites": [["La", "2a", 0, 0, 0], ["La", "4j", 0.5, 0, 0.1803], ["Sc", "2c", 0.5, 0.5, 0], ["Ge", "4j", 0.5, 0, 0.3731]], "relaxed_in": "r²SCAN", "starting_structure": "a calculated one from the Alexandria database"}, "ground_state": {"method": "r²SCAN", "program": "dft", "energy_above_hull_meV_per_atom": 79, "magnetic_order": "ferromagnetic"}, "notes_on_the_results": {"notes": ["The plasma frequency is 2.76 eV along a, 2.09 along b and 1.71 along c, with a root mean square of 2.23.", "The resistivity times λ is 21.0 × 10⁻¹⁶ Ω m² along a, 30.8 along b and 44.5 along c, with a harmonic mean of 29.2.", "The mean plasma frequency is 1.77 eV for the majority spin and 1.35 eV for the minority spin, which add in squares. In these sums the two spins have 0.45 and 0.31 states per eV and atom, with root-mean-square velocities of 2.76 and 2.53 × 10⁵ m/s. With one relaxation time, the current's spin polarisation is 27%, in favour of the majority spin.", "The remaining notes are on the crystal's structure and ground state.", "DFT often gives a metal weak moments that the real one lacks, so this one's may not be real."]}, "run_times": {"this_property": ["r²SCAN single point with band energies, 7 runs (6 atoms, 512 k-points, spin-polarised): from 16 s (bands at 197 k-points) to 74 s (bands at 320 k-points) on 16 vCPUs, summing to 4.5 min.", "BoltzTraP2, band interpolation and Boltzmann transport, 4 runs (6 atoms, 11 bands): from 5 s (93 irreducible k-points) to 11 s (1,384 irreducible k-points) on 4 vCPUs (Intel Xeon), summing to 26 s.", "Together these used 74 vCPU-minutes."]}}